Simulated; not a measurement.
{"formula": "Pt2SnSb", "space_group": "P-6m2", "property": "electric field gradients and quadrupole couplings", "method": {"name": "r²SCAN", "program": "dft", "known_error": "These runs use's own PAW data, which differ from the ground state's."}, "notes": ["The gradients are for atoms at rest. Vzz is the tensor's principal value of largest size. A coupling is the size of eQVzz/h, for the isotope's tabulated quadrupole moment Q (Stone, IAEA, INDC(NDS)-0833, 2021).", "Spin–orbit coupling is left out, which can move the gradients at and beside Pt, Sn and Sb. In our tests it moved some heavy elements' by next to nothing, and Bi's in Bi₂Se₃ by over half.", "We haven't compared a gradient at Pt with measurement, so the known error doesn't cover it."], "caution": "Some of these results are doubtful; see the notes after them.", "values": {"sites": {"Pt": {"Vzz_1e21_V_per_m2": -12.6, "asymmetry": 0.0, "Vzz_axis": "along c (towards a neighbouring Pt)"}, "Sn": {"Vzz_1e21_V_per_m2": 6.48, "asymmetry": 0.0}, "Sb": {"Vzz_1e21_V_per_m2": 3.11, "asymmetry": 0.0, "isotope": "121Sb", "quadrupole_coupling_size_MHz": 40.9, "highest_NQR_line_MHz": 12.3}}}, "structure": {"cell": {"a": 4.158, "c": 5.487}, "sites": [["Pt", "2g", 0, 0, 0.25], ["Sn", "1c", "1/3", "2/3", 0], ["Sb", "1f", "2/3", "1/3", 0.5]], "relaxed_in": "r²SCAN", "starting_structure": "a calculated one, made by putting other elements into a structure from the Materials Project or the Crystallography Open Database and relaxing it with the learned potential PET-OMat"}, "ground_state": {"method": "r²SCAN", "program": "dft", "energy_above_hull_meV_per_atom": 0, "magnetic_order": "none"}, "notes_on_the_results": {"notes": ["By Löwdin's projections in the DFT code, Pt's d orbitals hold 9.05 electrons, and dxy + dx²−y² − (dxz + dyz)/2 − dz² is +0.07, with z along the axis of Vzz. These counts move charge from anions to cations, so they compare only between sites with like neighbours, and to about 0.03 electron. A positive imbalance makes Vzz more positive, but uneven p orbitals, which aren't counted, often outweigh it.", "The gradient at Pt is what is left of large parts that cancel.", "At Sn and Sb, a coarser mesh of k-points may change the gradient by up to a quarter, or by 0.04 × 10²¹ V/m² where it is small."]}, "run_times": {"this_property": ["r²SCAN single point with electric field gradients (4 atoms, 15,309 k-points): 65 s on 4 vCPUs (Intel Xeon).", "r²SCAN single point with electric field gradients on a coarser k-mesh as a check (4 atoms, 6,000 k-points): 55 s on 4 vCPUs (Intel Xeon).", "r²SCAN single point (4 atoms, 3,072 k-points): 19 s on 4 vCPUs (AMD EPYC).", "Together these used 9.3 vCPU-minutes."]}}